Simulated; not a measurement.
{"formula": "ScGaTe3", "space_group": "Pnma", "property": "spin–orbit splittings at the band edges", "method": {"name": "r²SCAN with spin–orbit coupling", "program": "dft", "known_error": "In our tests on 11 semiconductors with no atom heavier than tellurium, r²SCAN's split-off energies were typically 5% under the measured ones (in Carrier and Wei, arXiv:cond-mat/0403409), while its gaps are usually too narrow, and its spin splittings have had only one test against measurement (Sakano et al., arXiv:1205.3005)."}, "notes": ["The bands, and so the gap, were made self-consistent with spin–orbit coupling, with no atom moved.", "The crystal has an inversion, which with time reversal keeps every level twofold, so no band's spins are split.", "The remaining notes are on the crystal's structure and ground state.", "Without spin–orbit coupling, a narrow gap in r²SCAN+rVV10 of a compound of Sb, Te, Hg or Tl can be too wide as well as too narrow.", "With spin–orbit coupling a gap in r²SCAN+rVV10 is usually too narrow, so it needn't be nearer the real one than the gap without."], "caution": "Some of these results are doubtful; see the notes after them.", "structure": {"cell": {"a": 11.172, "b": 4.126, "c": 13.683}, "sites": [["Sc", "4c", 0.1053, 0.25, 0.1196], ["Ga", "4c", 0.2724, 0.25, 0.7938], ["Te", "4c", 0.0811, 0.25, 0.9031], ["Te", "4c", 0.0866, 0.25, 0.3337], ["Te", "4c", 0.2138, 0.25, 0.6093]], "relaxed_in": "r²SCAN+rVV10", "starting_structure": "a guess, made by putting other elements into another crystal's structure, and relaxing or resizing it with learned potentials"}, "values": {"r²SCAN_gap_without_the_coupling_eV": 0.91, "r²SCAN_gap_with_the_coupling_eV": 0.67, "valence_top_at": "Γ", "conduction_bottom_at": "Γ", "valence_spin_splitting_meV": 0, "valence_spin_splitting_coefficient_α_eV_Å": 0, "conduction_spin_splitting_meV": 0, "conduction_spin_splitting_coefficient_α_eV_Å": 0}, "ground_state": {"method": "r²SCAN+rVV10", "program": "dft", "energy_above_hull_meV_per_atom": 0, "magnetic_order": "none"}, "notes_on_the_results": {"notes": ["Without the coupling, the valence edge at Γ has three levels within 153 meV. With it, the second pair of levels there lies 151 meV lower than the first, and the third 345 meV lower. The closest fit to one threefold level has a split-off energy of 245 meV. That doesn't count as a value, since without the coupling another level lies only 86 meV beyond them, and may be among those pairs.", "Without the coupling, the conduction edge isn't a threefold level that lies clear of the other bands, so it gets no split-off energy.", "The remaining notes are on the crystal's structure and ground state.", "The ground state's band edges weren't searched for again with spin–orbit coupling, so its gap with that may be too wide."]}, "run_times": {"this_property": ["r²SCAN single point (20 atoms, 20 k-points): 18 s on 4 vCPUs (AMD EPYC).", "r²SCAN single point (20 atoms, 72 k-points): 14 s on 16 vCPUs (AMD EPYC).", "r²SCAN single point with band energies (20 atoms, 40 k-points, bands at 74 k-points): 24 s on 16 vCPUs (AMD EPYC).", "r²SCAN single point with band energies (20 atoms, 40 k-points, bands at 4 k-points): 22 s on 4 vCPUs (AMD EPYC).", "r²SCAN+SOC single point with band energies (20 atoms, 24 k-points, with a search for the band edges over many further k-points): 42 s on 16 vCPUs (AMD EPYC).", "Together these used 24 vCPU-minutes."]}}